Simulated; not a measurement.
{"material": "amorphous Dy₀.₉Si₀.₁O₁.₃₃N₀.₁₅ on 4H-SiC", "family": "amorphous insulators on GaN and silicon carbide", "design": {"channel": "4H-SiC", "host": "Dy", "guest": "Si", "share": 0.1, "nitrogen": 0.1}, "what": "one cell of amorphous Dy₀.₉Si₀.₁O₁.₃₃N₀.₁₅", "formula": "Dy36N6O53Si4", "method": "Quenched from the melt with the learned potential PET-MAD, which also gave the vibrations, and relaxed with its cell in r²SCAN (our DFT code). The gap with vibrations is from one snapshot, so its difference from the gap at rest is noisy. A gap is at Γ. It passes over one filled level for every 20 anions, and up to as many empty ones that are spread over fewer than ten atoms. The optical permittivity is from r²SCAN in VASP.", "check_against_measurements": {"summary": "Barriers for holes were compared with 18 photoemission values from three groups, mostly of simple oxides on GaN. A change of insulator within one group's values was 0.63 eV off, against 1.03 eV for predicting no change, but among the metal oxides alone it was hardly better than predicting no change. Barriers for electrons failed the same check (1.6 eV off, no better than no change), and oxynitrides, the interface's own dipole and the other properties are unchecked.", "properties": {"barrier for holes": {"bar": "missed, with an error in a change of 0.63 eV, where 0.5 was allowed and predicting no change gives 1.03", "least_change_taken_as_resolved": "0.65 eV"}}, "failed": {"barrier for electrons": "an error in a change of 1.63 eV, against a bar of 0.50 and 1.60 for predicting no change"}}, "known_limit": "Against 12 measured cases on GaN and SiC, ten of this method's conduction edges were within about 0.8 eV, as often high as low. MgO's was about 3 eV too low, and that of an oxide of Al and Ti 1.5 eV too high. So a change in the barrier for electrons between insulators was no better than predicting none. Where our DFT code holds a lanthanide's 4f shell in the core, it uses pslibrary's PAW files with an added f projector. That projector was set by agreement with VASP, so a repeat in VASP isn't wholly independent.", "caveats": ["The learned potential treated Dy as Y. DFT has Dy with its 4f shell in the core, so the edges leave out any 4f levels.", "By our own rule, a cell is partly crystallised if its cations' strongest Bragg peak is over half a perfect crystal's. Glassy ones have 0.15 to 0.4 of it, and some lie between.", "The hybrid's gaps of these glasses can miss those of real films by about 2 eV either way. Silica's is 9.9 eV against a measured 8.9 (Afanas'ev and Stesmans, 2000), and MgO's barriers on GaN are 2.3 eV for holes and 0.1 for electrons, against a measured 1.2 and 2.8 (Supardan and colleagues, 2019)."], "quench_ps": 13.8, "partly_crystallised": false, "density_g_cm3": 7.873, "optical_permittivity_zz": 3.992, "gap_ev": {"r2scan": 3.006, "hse06": 3.798, "dielectric_dependent_pbe0": 4.526, "dielectric_dependent_pbe0_with_vibrations": 4.253}, "cations": {"Dy": {"anions_around": 6.139, "median_bond_angstrom": 2.291}, "Si": {"anions_around": 4.0, "median_bond_angstrom": 1.653}}, "largest_force_left_ev_angstrom": 0.05, "structure_from_learned_potential": {"lattice_angstrom": [[11.359, 0.0, 0.0], [0.0, 11.359, 0.0], [0.0, 0.0, 11.359]], "sites_fractional": [["O", 0.2958, 0.0731, 0.0675], ["Dy", 0.2493, 0.7074, 0.8854], ["N", 0.2453, 0.2895, 0.5175], ["O", 0.6769, 0.9755, 0.982], ["Dy", 0.1447, 0.3465, 0.3684], ["Dy", 0.6347, 0.5739, 0.4202], ["N", 0.7312, 0.1168, 0.7886], ["Dy", 0.8833, 0.6335, 0.2454], ["O", 0.626, 0.5152, 0.0796], ["O", 0.2761, 0.4239, 0.2436], ["Dy", 0.4482, 0.5046, 0.1867], ["O", 0.4213, 0.3553, 0.017], ["Si", 0.0058, 0.519, 0.76], ["O", 0.7357, 0.196, 0.3112], ["O", 0.718, 0.7089, 0.3127], ["Dy", 0.3314, 0.2457, 0.1637], ["Dy", 0.5867, 0.2343, 0.9008], ["Dy", 0.1115, 0.2426, 0.651], ["O", 0.7928, 0.7307, 0.0774], ["Dy", 0.6093, 0.0843, 0.1869], ["O", 0.3578, 0.5614, 0.7874], ["O", 0.3893, 0.8179, 0.7647], ["Dy", 0.9239, 0.1487, 0.3207], ["Dy", 0.0751, 0.1425, 0.1019], ["N", 0.2984, 0.5799, 0.0406], ["O", 0.2614, 0.2974, 0.7712], ["O", 0.7516, 0.3706, 0.8777], ["O", 0.9782, 0.9934, 0.1997], ["O", 0.2872, 0.9154, 0.2442], ["Dy", 0.8954, 0.4448, 0.4941], ["Dy", 0.3734, 0.793, 0.3834], ["O", 0.9593, 0.1359, 0.7112], ["Dy", 0.165, 0.5862, 0.1808], ["N", 0.1183, 0.8741, 0.4928], ["N", 0.1684, 0.1766, 0.2782], ["O", 0.7957, 0.478, 0.3393], ["O", 0.1817, 0.2619, 0.9985], ["O", 0.1855, 0.0596, 0.7275], ["O", 0.6334, 0.8957, 0.7648], ["Dy", 0.0061, 0.9588, 0.7855], ["Dy", 0.7544, 0.3623, 0.1774], ["Dy", 0.7354, 0.8734, 0.4135], ["Dy", 0.3235, 0.1236, 0.4256], ["O", 0.904, 0.0046, 0.4563], ["O", 0.9021, 0.8582, 0.6253], ["O", 0.4739, 0.196, 0.5668], ["Dy", 0.4933, 0.8865, 0.9144], ["O", 0.5311, 0.7191, 0.9856], ["Dy", 0.0988, 0.8664, 0.2785], ["Dy", 0.2501, 0.8897, 0.6451], ["O", 0.3097, 0.7078, 0.5475], ["O", 0.9741, 0.0591, 0.9519], ["O", 0.1302, 0.8158, 0.7777], ["O", 0.8844, 0.5899, 0.7952], ["O", 0.4625, 0.083, 0.8366], ["O", 0.6304, 0.6132, 0.7867], ["O", 0.3029, 0.8613, 0.0025], ["Dy", 0.8104, 0.1386, 0.5924], ["Dy", 0.6143, 0.7604, 0.1531], ["O", 0.6132, 0.7583, 0.5418], ["O", 0.6679, 0.032, 0.5152], ["O", 0.9223, 0.2447, 0.1516], ["Dy", 0.2828, 0.1352, 0.8729], ["O", 0.3888, 0.9539, 0.5151], ["O", 0.7197, 0.9289, 0.2263], ["Si", 0.339, 0.9435, 0.114], ["O", 0.7702, 0.5699, 0.5746], ["Dy", 0.7617, 0.7285, 0.6933], ["Dy", 0.4997, 0.535, 0.9222], ["O", 0.9794, 0.266, 0.4758], ["Si", 0.9724, 0.8838, 0.5022], ["O", 0.8379, 0.8846, 0.8559], ["O", 0.9284, 0.7844, 0.4033], ["O", 0.4856, 0.6723, 0.2857], ["Dy", 0.7865, 0.5662, 0.968], ["O", 0.5243, 0.372, 0.7867], ["Dy", 0.1276, 0.6603, 0.4913], ["O", 0.0422, 0.5288, 0.3643], ["Dy", 0.3908, 0.3586, 0.6378], ["O", 0.0345, 0.5445, 0.6199], ["O", 0.0346, 0.7338, 0.1609], ["O", 0.6565, 0.2254, 0.0737], ["O", 0.1106, 0.5542, 0.8506], ["O", 0.5195, 0.495, 0.5685], ["Dy", 0.4666, 0.6662, 0.6595], ["Dy", 0.2443, 0.4247, 0.9204], ["Dy", 0.886, 0.2306, 0.8715], ["Dy", 0.5277, 0.0223, 0.6385], ["O", 0.5652, 0.4189, 0.3128], ["Dy", 0.5895, 0.262, 0.419], ["O", 0.886, 0.4969, 0.1062], ["O", 0.99, 0.3729, 0.7636], ["O", 0.7422, 0.3148, 0.5615], ["O", 0.4831, 0.933, 0.122], ["Si", 0.7253, 0.9778, 0.8439], ["Dy", 0.8565, 0.9114, 0.0688], ["O", 0.2168, 0.7018, 0.3231], ["Dy", 0.6822, 0.4405, 0.7006], ["N", 0.4612, 0.1645, 0.2938]]}, "structure_after_r2scan": {"lattice_angstrom": [[11.641, 0.161, -0.347], [0.161, 11.024, -0.057], [-0.347, -0.057, 11.343]], "sites_fractional": [["O", 0.3902, 0.0895, 0.0732], ["Dy", 0.2755, 0.7055, 0.8922], ["N", 0.2388, 0.2998, 0.5207], ["O", 0.6798, 0.9801, 0.9711], ["Dy", 0.1265, 0.3394, 0.3657], ["Dy", 0.6182, 0.578, 0.4107], ["N", 0.7534, 0.1054, 0.7865], ["Dy", 0.872, 0.6449, 0.2605], ["O", 0.6553, 0.527, 0.0727], ["O", 0.2426, 0.4322, 0.2427], ["Dy", 0.3833, 0.5306, 0.1781], ["O", 0.4063, 0.3964, 0.0331], ["Si", 0.0191, 0.5243, 0.7512], ["O", 0.7087, 0.2083, 0.3124], ["O", 0.7003, 0.7162, 0.3053], ["Dy", 0.3314, 0.2516, 0.1734], ["Dy", 0.6108, 0.1989, 0.8881], ["Dy", 0.1194, 0.2375, 0.6548], ["O", 0.7826, 0.731, 0.0798], ["Dy", 0.5923, 0.089, 0.1859], ["O", 0.3735, 0.5461, 0.791], ["O", 0.4109, 0.8308, 0.7433], ["Dy", 0.8845, 0.1392, 0.3155], ["Dy", 0.0582, 0.1721, 0.1136], ["N", 0.244, 0.5967, 0.0468], ["O", 0.2714, 0.2858, 0.7806], ["O", 0.7663, 0.372, 0.8794], ["O", 0.9875, 0.0164, 0.2031], ["O", 0.3052, 0.9132, 0.2246], ["Dy", 0.8871, 0.4433, 0.4919], ["Dy", 0.3814, 0.7855, 0.3902], ["O", 0.9682, 0.1335, 0.7054], ["Dy", 0.1136, 0.5939, 0.1749], ["N", 0.0988, 0.8602, 0.4893], ["N", 0.187, 0.1702, 0.2731], ["O", 0.7828, 0.4873, 0.3367], ["O", 0.1969, 0.2455, 0.0067], ["O", 0.1887, 0.0559, 0.7288], ["O", 0.6533, 0.8805, 0.7599], ["Dy", 0.0165, 0.9557, 0.7959], ["Dy", 0.7173, 0.3667, 0.187], ["Dy", 0.7244, 0.8825, 0.4017], ["Dy", 0.3272, 0.1319, 0.4308], ["O", 0.8899, 0.9954, 0.4578], ["O", 0.9091, 0.8669, 0.6437], ["O", 0.4697, 0.1904, 0.5732], ["Dy", 0.5109, 0.8808, 0.9046], ["O", 0.4806, 0.6961, 0.9743], ["Dy", 0.122, 0.8951, 0.2842], ["Dy", 0.2444, 0.8833, 0.642], ["O", 0.3086, 0.6962, 0.5492], ["O", 0.9862, 0.0748, 0.9539], ["O", 0.1489, 0.8169, 0.7851], ["O", 0.9038, 0.5949, 0.8005], ["O", 0.4725, 0.0708, 0.8245], ["O", 0.644, 0.6112, 0.7899], ["O", 0.3195, 0.9001, 0.9786], ["Dy", 0.809, 0.1232, 0.5945], ["Dy", 0.6043, 0.7189, 0.1357], ["O", 0.5549, 0.7572, 0.5113], ["O", 0.6594, 0.023, 0.521], ["O", 0.9037, 0.2646, 0.1709], ["Dy", 0.2969, 0.1169, 0.8831], ["O", 0.3668, 0.9529, 0.51], ["O", 0.7521, 0.9696, 0.2343], ["Si", 0.3716, 0.9468, 0.1087], ["O", 0.7561, 0.5711, 0.5753], ["Dy", 0.7816, 0.72, 0.7004], ["Dy", 0.5222, 0.5039, 0.9218], ["O", 0.9734, 0.2616, 0.462], ["Si", 0.9579, 0.8712, 0.5102], ["O", 0.8555, 0.8762, 0.8736], ["O", 0.8884, 0.7639, 0.4366], ["O", 0.4793, 0.6703, 0.2752], ["Dy", 0.814, 0.5613, 0.9703], ["O", 0.5393, 0.3511, 0.7896], ["Dy", 0.1324, 0.6505, 0.4835], ["O", 0.027, 0.5311, 0.3619], ["Dy", 0.3883, 0.3556, 0.6502], ["O", 0.0199, 0.5481, 0.6093], ["O", 0.0045, 0.7743, 0.1867], ["O", 0.6259, 0.2332, 0.0716], ["O", 0.1357, 0.5612, 0.8209], ["O", 0.5236, 0.4755, 0.5655], ["Dy", 0.4704, 0.6592, 0.6589], ["Dy", 0.2392, 0.4225, 0.924], ["Dy", 0.902, 0.2317, 0.8572], ["Dy", 0.5189, 0.999, 0.6313], ["O", 0.5536, 0.4229, 0.2974], ["Dy", 0.5754, 0.2736, 0.4273], ["O", 0.939, 0.5288, 0.1076], ["O", 0.0083, 0.3747, 0.7669], ["O", 0.7505, 0.309, 0.564], ["O", 0.508, 0.9014, 0.1249], ["Si", 0.7422, 0.9656, 0.844], ["Dy", 0.8668, 0.9057, 0.087], ["O", 0.212, 0.7062, 0.3188], ["Dy", 0.6813, 0.4334, 0.6968], ["N", 0.4603, 0.1651, 0.308]]}, "run_times": ["r²SCAN and HSE06 on the channel's crystal in our DFT code (8 atoms): 8 s on 16 vCPUs (Intel Xeon).", "melt, quench and vibrations of the glass with PET-MAD, 6 runs (99 atoms): 1,351 to 1,722 s each on 4 vCPUs (AMD EPYC).", "r²SCAN relaxation of the glass in our DFT code, 6 runs (99 atoms): 320 to 994 s each on 16 vCPUs (Intel Xeon).", "levels of the glass in our DFT code, once with HSE06 and twice with dielectric-dependent PBE0, 6 runs (99 atoms): 494 to 2,097 s each on 16 vCPUs (Intel Xeon).", "melt and quench of the insulator on the channel with PET-MAD, 10 runs (276 atoms): 872 to 1,793 s each on 16 vCPUs (AMD EPYC, Intel Xeon).", "r²SCAN relaxation of the stack in our DFT code, 10 runs (372 atoms): 273 to 887 s each on 16 vCPUs (AMD EPYC, Intel Xeon)."]}